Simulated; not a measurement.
{"title": "Later ligand exchange, on amorphous InGaZnO₄ with 6.9 OH per nm²: first Ti(NMe₂)₄ binds at O–H and loses NMe₂ as HNMe₂; and in this step the grafted group loses NMe₂ as HNMe₂ to another O–H", "sort": "later ligand exchange", "process": "Steps of this sort occur in a precursor's half-cycle of atomic layer deposition. These molecules and this surface are one of many combinations that were calculated for comparison, and need not be a working process.", "equation": "O–H* + O–Ti(NMe₂)₃* → (O)₂Ti(NMe₂)₂* + HNMe₂", "notation": "A star marks what is bound to the surface. The atoms before a grafted atom count the surface's hydrogens that its ligands have taken, and it may be bonded to more. NMe₂ is dimethylamido.", "surface": "amorphous InGaZnO₄ with 6.9 OH per nm², carrying the product of O–H* + Ti(NMe₂)₄ → O–Ti(NMe₂)₃* + HNMe₂. Its Ti atom is bonded to two O of the face's own", "molecules": ["Ti(NMe₂)₄, tetrakis(dimethylamido)titanium (TDMAT)", "HNMe₂, dimethylamine"], "series": [{"series": "on several surfaces: first Ti(NMe₂)₄ binds at X–H and loses NMe₂ as HNMe₂; and in this step the grafted group loses NMe₂ as HNMe₂ to another X–H", "what_changes": "the surface", "here": "amorphous InGaZnO₄ with 6.9 OH per nm²"}, {"series": "on amorphous InGaZnO₄ with 6.9 OH per nm²: first M(NMe₂)₄ binds at O–H and loses NMe₂ as HNMe₂; and in this step the grafted group loses NMe₂ as HNMe₂ to another O–H", "what_changes": "the central atom M", "here": "Ti"}, {"series": "on amorphous InGaZnO₄ with 6.9 OH per nm²: first TiL₄ binds at O–H and loses L as HL; and in this step the grafted group loses L as HL to another O–H", "what_changes": "the ligand L", "here": "NMe₂"}, {"series": "on amorphous InGaZnO₄ with 6.9 OH per nm²: Ti(NMe₂)₄ loses one NMe₂ after another, the first as it arrives from the gas", "what_changes": "the number of ligands already lost", "here": 1}], "method": {"slab": "The slab was cut from a glass that the learned potential PET-MAD-S 1.6 quenched from the melt, and that r²SCAN+rVV10 relaxed to zero stress. Its lower part is held, and carries three split water molecules. That potential placed the water, and annealed the slab, and r²SCAN+rVV10 then chose among several forms. This is one patch of 1.2 nm² of one glass, whose sites differ from each other and from other patches'. For this record DFT relaxed all but the 49 held atoms of the slab's 132 (Ga₁₂In₁₂TiZn₁₂C₆H₃₁N₃O₅₅), in a periodic cell of 10.83 by 10.76 Å at 88° (1.16 nm²) that is 30 Å high. Any DFT that went into making the slab beforehand, as for its lattice constants, was done in our DFT code, another plane-wave PAW code.", "dft": "Plane-wave PAW DFT in VASP 6.6.1, with a cutoff of 500 eV, the Γ point alone, Gaussian smearing of 0.01 eV and a dipole correction. Each gas is one molecule in a box, at the same cutoff. The PAW datasets are VASP's C_GW_new, Ga_d, H_GW, In_d, N_GW_new, O_GW_new, Ti_sv_GW and Zn_GW, whose projectors are applied in real space on slabs. Structures were converged on r²SCAN+rVV10's own forces, to 0.03 eV/Å unless a doubt says otherwise, by our optimiser, in which a learned potential only chooses the next point. Each energy is then a single point from a fresh start, with its total moment held at a whole number. Where a closed shell on a slab had orbitals that polarise easily, or a narrow gap, a start with opposed moments was tried too, and a triplet if that won, if the gap was narrow or, in r²SCAN+rVV10, if one atom had filled and empty levels close together. A molecule with a small gap was tried at other total moments. Other methods began from r²SCAN+rVV10's moments, and on a slab kept an open shell's total. The lowest state is given, and that search can miss a lower one. The values in HSE06-D3(BJ), rev-vdW-DF2 and RPBE are such single points on r²SCAN+rVV10's structures, and not those methods' own minima or saddles. RPBE has no dispersion term, so can put a state that dispersion binds, as it does a large adsorbed molecule, far too high. Short launches in RPBE start each run, seed its spins, and print the charges of r²SCAN+rVV10's orbitals, which they then hold still. Their energies and forces, of which VASP can warn, aren't used.", "search": "Paths were searched with the potential PET-MAD (PET-MAD-S 1.6, learned from r²SCAN without spin), with D3(BJ) added. From 42 choices of reacting atoms it relaxed 220 poses with the bonds half made, tried to climb from 32 of them to saddles, and drove the bonds from 20 other starts, and found 25 paths, repeats included. The choices were of these sorts: at an OH bonded to one Ga and one In, with that group's own hydrogen; at an OH bonded to one Ga, with that group's own hydrogen; at an OH bonded to two Zn, with that group's own hydrogen; at an OH bonded to one In and one Zn, with that group's own hydrogen; at an OH bonded to one In and one Zn, with the proton of a neighbour, an OH bonded to two Zn; at an OH bonded to one Ga, with the proton of a neighbour, an OH bonded to one Ga and one In; at an OH bonded to two Zn, with the proton of a neighbour, an OH bonded to one In and one Zn; at an O atom bonded to three Ga, with the proton of a neighbour, an OH bonded to one Ga; and 6 more. A second learned potential made 192 further searches for saddles. 10 of the lowest paths were then tried in DFT. The record gives one that runs downhill from the gas if there is one, and otherwise the lowest, preferring those without side reactions. Each saddle has a negative curvature in DFT, and was followed down on both sides. A lower path, or another reaction altogether, may exist.", "zero_point_terms": "They are harmonic, from the vibrations of 17 atoms at and around the reacting bonds, with all the others held. Each is for r²SCAN+rVV10's own states, and needn't suit a method whose value is between others. DFT's are from central differences of 0.03 Å, which soften the turning of an X–H, so that a free H₂'s or HF's reads up to about 200i cm⁻¹. "}, "known_errors": ["This sort of step missed our check against measurements. Against 4 measured apparent activation energies, of silanes with silica's OH and of water with Al–CH₃, with zero-point terms added, r²SCAN+rVV10 was off by 0.27 eV on average (31% of their mean size), and too low in 2. On the same structures the error was 0.26 eV (30%) in HSE06-D3(BJ), 0.28 eV (33%) in rev-vdW-DF2, 0.48 eV (56%) in RPBE. Of 5 differences over 0.3 eV between those cases, r²SCAN+rVV10 had the right sign in 3, and was off by 0.45 eV (55%) on average. One reference was measured in supercritical CO₂, and one is our slope through two measured rates. No barrier of a metal precursor, or on a nitride, was checked. As a rough test of energies, one molecule's ligand exchanges in r²SCAN+rVV10 released this share of a whole cycle's measured heat, which includes the film's condensation: 72% for Al₂O₃. These checks, and any counts of repeated searches, are from calculations in our DFT code, another code. On our DFT code's structures for 81 cases, VASP's barriers and energies differed from that code's by a mean 0.016 eV in r²SCAN+rVV10 (1.4% of their mean size), by 0.009 eV or less in HSE06-D3(BJ) and RPBE (under 1%), and by 0.031 eV in rev-vdW-DF2 (3%). In the 38 quickest of 64 cases that were repeated whole, r²SCAN+rVV10's values differed by a median 0.013 eV (1%). But three of those searches ended with another path or site, and had values up to fourfold, or 1.5 eV, apart.", "In 97 random steps of this kind, searched with one potential, a second search with twice the tries found a path more than 0.1 eV lower, or one with no barrier, in 16, where barriers averaged 0.9 eV. Three slower ones hadn't ended, and neither search can find a mechanism that wasn't among its routes.", "In our DFT code, a finer k-mesh moved barriers and reaction energies by under 0.01 eV on average (under 1%), and by 0.17 eV at most.", "Energies are electronic ones, extrapolated to no smearing, with no zero-point, thermal or entropy terms and no spin–orbit coupling. They hold for this slab and coverage, and the slab's size wasn't varied for this case."], "doubts": ["Some of these results are doubtful; see the notes after them."], "reacting_bonds": {"site_and_mechanism": "with the proton of an OH bonded to one Ga, the Ti keeping the bonds that it has", "bonds_to_form": ["H101–N107"], "bonds_to_break": ["O66–H101"], "bonds_free_to_break_or_stay": ["Ti105–N107"]}, "outcome": "One saddle was found on the path. The path's largest rise is from the surface before the step to the products apart.", "values": [{"quantity": "barrier", "definition": "The energy of the saddle less that of the surface before the step. The path itself starts 0.40 eV above the latter, and no barrier between those two was calculated.", "eV": {"r²SCAN+rVV10": 1.22, "HSE06-D3(BJ)": 1.38, "rev-vdW-DF2": 1.23, "RPBE": 1.55}, "agreement": "The slab's 3 methods with dispersion span 0.16 eV, or 13% of r²SCAN+rVV10's value.", "zero_point_term_to_add_eV": {"r²SCAN+rVV10": -0.07}}, {"quantity": "reverse barrier", "definition": "The energy of the saddle less that of the path's end.", "eV": {"r²SCAN+rVV10": 0.27, "HSE06-D3(BJ)": 0.29, "rev-vdW-DF2": 0.29, "RPBE": 0.39}, "agreement": "The slab's 3 methods with dispersion span 0.02 eV, or 7% of r²SCAN+rVV10's value.", "zero_point_term_to_add_eV": {"r²SCAN+rVV10": -0.16}}, {"quantity": "largest rise", "definition": "Each method's own largest rise from one state to a later one, between the reactants and the products, among the states that it calculated. In r²SCAN+rVV10 it's from the surface before the step to the products apart.", "eV": {"r²SCAN+rVV10": 1.67, "HSE06-D3(BJ)": 1.57, "rev-vdW-DF2": 1.38, "RPBE": 1.55}, "agreement": "The slab's 3 methods with dispersion span 0.29 eV, or 17% of r²SCAN+rVV10's value.", "zero_point_term_to_add_eV": {"r²SCAN+rVV10": 0.02}}, {"quantity": "reaction energy", "definition": "The energy of the products apart less that of the surface before the step. It's negative where the step releases energy. The surface after was relaxed from this path's end, and may not be in its lowest form.", "eV": {"r²SCAN+rVV10": 1.67, "HSE06-D3(BJ)": 1.57, "rev-vdW-DF2": 1.38, "RPBE": 0.24}, "agreement": "The slab's 3 methods with dispersion agree on the sign, and span 0.29 eV, or 17% of r²SCAN+rVV10's value. RPBE, without dispersion, has the same sign as r²SCAN+rVV10.", "zero_point_term_to_add_eV": {"r²SCAN+rVV10": 0.02}}, {"quantity": "reaction energy to the lowest product found", "definition": "The same equation's energy, to the lowest product of a separate search over sites and conformers, which a learned potential proposed and DFT relaxed. No path to that product was calculated. This case's series take this value. Its route or site, before it relaxed: at an OH bonded to one Ga, with the proton of a neighbour, an OH bonded to one Ga and one In. In it O66 is bonded to Ti105 and Ga70; O76 is bonded to H101, Ga65 and In63; H101 is bonded to O76; Ti105 is bonded to O66, N107, O82, N116 and O69. It's the lower of the two in r²SCAN+rVV10, but in RPBE the product of the plain reaction energy lies lower.", "eV": {"r²SCAN+rVV10": 0.99, "HSE06-D3(BJ)": 1.02, "rev-vdW-DF2": 0.93, "RPBE": 0.37}, "agreement": "The slab's 3 methods with dispersion agree on the sign, and span 0.09 eV, or 9% of r²SCAN+rVV10's value. RPBE, without dispersion, has the same sign as r²SCAN+rVV10."}, {"quantity": "reaction energy before anything leaves", "definition": "The energy of the path's end less that of the surface before the step.", "eV": {"r²SCAN+rVV10": 0.95, "HSE06-D3(BJ)": 1.09, "rev-vdW-DF2": 0.94, "RPBE": 1.15}, "agreement": "The slab's 3 methods with dispersion agree on the sign, and span 0.15 eV, or 16% of r²SCAN+rVV10's value. RPBE, without dispersion, has the same sign as r²SCAN+rVV10.", "zero_point_term_to_add_eV": {"r²SCAN+rVV10": 0.09}}, {"quantity": "desorption energy of what leaves", "definition": "The energy of the products apart less that of the path's end. It includes the surface's relaxation afterwards, and no barrier to it was searched for.", "eV": {"r²SCAN+rVV10": 0.72, "HSE06-D3(BJ)": 0.48, "rev-vdW-DF2": 0.44, "RPBE": -0.91}, "agreement": "The slab's 3 methods with dispersion agree on the sign, and span 0.28 eV, or 39% of r²SCAN+rVV10's value. RPBE, without dispersion, has the opposite sign to r²SCAN+rVV10.", "zero_point_term_to_add_eV": {"r²SCAN+rVV10": -0.07}}], "rate_constants": {"about": "log₁₀ of rates in s⁻¹ over one saddle at one site, by harmonic transition-state theory. Each takes its method's energies, and r²SCAN+rVV10's quantum vibrations of the atoms that the zero-point terms cover, with those under 50 cm⁻¹ raised to that. The spread is that of the methods with dispersion. It isn't the whole error, since tunnelling, other paths, anharmonic motion and the other atoms' entropy are left out. None is given where a barrier is too low for the theory, or from a molecule that the method binds by under 3kT. They haven't been checked against measurements, and aren't rates of growth or etching.", "tables": [{"of": "From the surface before the step over the saddle. The products lie above this saddle, so the whole step can be far slower.", "rates": [{"celsius": 100, "log10_per_second": {"r²SCAN+rVV10": -3.4, "HSE06-D3(BJ)": -5.7, "rev-vdW-DF2": -3.6, "RPBE": -7.8}, "spread_in_decades": 2.3}, {"celsius": 200, "log10_per_second": {"r²SCAN+rVV10": -0.2, "HSE06-D3(BJ)": -1.9, "rev-vdW-DF2": -0.3, "RPBE": -3.6}, "spread_in_decades": 1.7}, {"celsius": 300, "log10_per_second": {"r²SCAN+rVV10": 1.9, "HSE06-D3(BJ)": 0.5, "rev-vdW-DF2": 1.8, "RPBE": -0.9}, "spread_in_decades": 1.4}, {"celsius": 400, "log10_per_second": {"r²SCAN+rVV10": 3.4, "HSE06-D3(BJ)": 2.2, "rev-vdW-DF2": 3.3, "RPBE": 1.0}, "spread_in_decades": 1.2}]}, {"of": "Backwards from the path's end over the saddle. The molecule can desorb instead, so this doesn't rank gases by how readily they react.", "rates": [{"celsius": 100, "log10_per_second": {"r²SCAN+rVV10": 10.8, "HSE06-D3(BJ)": 10.6, "rev-vdW-DF2": 10.6, "RPBE": null}, "spread_in_decades": 0.2}, {"celsius": 200, "log10_per_second": {"r²SCAN+rVV10": 11.2, "HSE06-D3(BJ)": 11.0, "rev-vdW-DF2": 11.0, "RPBE": null}, "spread_in_decades": 0.2}, {"celsius": 300, "log10_per_second": {"r²SCAN+rVV10": 11.5, "HSE06-D3(BJ)": 11.3, "rev-vdW-DF2": 11.3, "RPBE": null}, "spread_in_decades": 0.2}, {"celsius": 400, "log10_per_second": {"r²SCAN+rVV10": 11.6, "HSE06-D3(BJ)": 11.5, "rev-vdW-DF2": 11.5, "RPBE": null}, "spread_in_decades": 0.1}]}]}, "notes": ["HSE06-D3(BJ)'s exact exchange is on VASP's coarser grid (PRECFOCK = Fast). "], "states": {"about": "All of these are r²SCAN+rVV10's, unless a key names another method. An atom's number is its place in the cell, and a bonded neighbour is any atom within about 1.3 times the sum of the covalent radii, which at a saddle can be a mere contact. Energies count from the surface before the step, with any arriving gas far away. An imaginary wavenumber is from DFT's curvature along a direction that the optimiser's model gave, so its size is roughly a lower limit. A slab's gap and edges are those of the whole thin slab at its k-points, surface states and underside included, so they aren't the material's own. Where a molecule has no bound empty level, its LUMO is a state of its box. The dipole is the whole cell's, and is positive where its positive end is on top. Bader's charges are from VASP's smooth valence density, in basins that critic2 found, and in tests lay up to 0.23 e from those of our DFT code (about 6% of Si's, and 10% of H's). ", "in_order": [{"state": "the surface before the step", "is": "a minimum", "energy_eV": 0.0, "lengths_Å": {"H101–N107": 6.43, "O66–H101": 0.97, "Ti105–N107": 1.95}, "bonded_neighbours_Å": {"O66": "H101 0.97, Ga81 1.84", "H101": "O66 0.97", "Ti105": "O82 1.90, O69 1.97, N125 1.90, N107 1.95, N116 2.23", "N107": "C106 1.45, C108 1.45, Ti105 1.95"}, "bader_charges_e": {"O66": -1.3, "H101": 0.63, "Ti105": 2.15, "N107": -1.22}, "gap_eV": {"r²SCAN+rVV10": 1.16, "HSE06-D3(BJ)": 2.05}, "band_edges_from_the_vacuum_eV": {"r²SCAN+rVV10": {"highest_filled": -4.85, "lowest_empty": -3.69}, "HSE06-D3(BJ)": {"highest_filled": -5.43, "lowest_empty": -3.38}}, "dipole_e_Å": -0.16}, {"state": "the path's start", "is": "a minimum", "energy_eV": 0.4, "lengths_Å": {"H101–N107": 5.32, "O66–H101": 0.96, "Ti105–N107": 1.94}, "other_bonds_since_the_reactants": "O66–Ga70 and O69–Ga81 formed"}, {"state": "the saddle", "is": "a saddle", "energy_eV": 1.22, "lengths_Å": {"H101–N107": 1.31, "O66–H101": 1.23, "Ti105–N107": 2.09}, "angles_deg": {"O66–H101–N107": 164, "Ti105–N107–H101": 87}, "imaginary_wavenumber_per_cm": 1032, "bonded_neighbours_Å": {"O66": "H101 1.23, Ga81 1.91, Ga70 1.94", "H101": "O66 1.23, N107 1.31", "Ti105": "O82 1.86, O69 1.90, N125 1.87, N107 2.09, N116 2.31", "N107": "H101 1.31, C106 1.46, C108 1.46, Ti105 2.09"}, "bader_charges_e": {"O66": -1.26, "H101": 0.56, "Ti105": 2.15, "N107": -1.24}, "gap_eV": {"r²SCAN+rVV10": 1.88, "HSE06-D3(BJ)": 3.0}, "dipole_e_Å": 0.34, "other_bonds_since_the_reactants": "O66–Ga70 and O69–Ga81 formed"}, {"state": "the path's end", "is": "a minimum", "energy_eV": 0.95, "lengths_Å": {"H101–N107": 1.03, "O66–H101": 1.94, "Ti105–N107": 2.22}, "bonded_neighbours_Å": {"O66": "Ga81 1.84, Ga70 1.89", "H101": "N107 1.03", "Ti105": "O82 1.84, O69 1.85, N125 1.88, N107 2.22, N116 2.24", "N107": "H101 1.03, C108 1.47, C106 1.47, Ti105 2.22"}, "bader_charges_e": {"O66": -1.25, "H101": 0.5, "Ti105": 2.15, "N107": -1.23}, "gap_eV": {"r²SCAN+rVV10": 1.89, "HSE06-D3(BJ)": 3.01}, "dipole_e_Å": 0.53, "other_bonds_since_the_reactants": "O66–Ga70 and O69–Ga81 formed"}, {"state": "the surface after the step", "is": "a minimum", "bonded_neighbours_Å": {"O66": "Ga81 1.78, Ga70 1.88", "Ti105": "O69 1.71, O82 1.85, N125 1.89, N116 2.06"}, "bader_charges_e": {"O66": -1.22, "Ti105": 2.1}, "gap_eV": {"r²SCAN+rVV10": 1.86, "HSE06-D3(BJ)": 2.97}, "band_edges_from_the_vacuum_eV": {"r²SCAN+rVV10": {"highest_filled": -5.04, "lowest_empty": -3.18}, "HSE06-D3(BJ)": {"highest_filled": -5.83, "lowest_empty": -2.85}}, "dipole_e_Å": 0.17, "other_bonds_since_the_reactants": "O66–Ga70 formed, and O69–Ga84 parted"}, {"state": "the leaving gas", "is": "a molecule of C₂H₇N", "lengths_Å": {"H101–N107": 1.01}, "bonded_neighbours_Å": {"H101": "N107 1.01", "N107": "H101 1.01, C106 1.45, C108 1.45"}, "bader_charges_e": {"H101": 0.4, "N107": -1.14}, "homo_lumo_gap_eV": {"r²SCAN+rVV10": 5.13, "HSE06-D3(BJ)": 5.61}}]}, "structures": {"about": "Positions in Å of the reacting groups and the atoms that hold them, with the vacuum along +z. The slab is periodic in its plane, so two bonded atoms may be printed a cell apart. The minima and saddles are r²SCAN+rVV10's.", "the path's start": "O66 7.52 4.57 16.74; O69 10.59 6.77 16.93; Ga70 8.33 3.58 15.17; Ga81 8.60 6.17 16.80; O82 11.65 4.41 17.11; H101 6.67 4.32 17.11; Ti105 11.13 5.57 18.49; C106 10.74 2.87 19.65; N107 11.21 4.22 19.87; C108 11.69 4.38 21.23; H109 11.56 2.14 19.75; H110 9.96 2.58 20.38; H111 10.32 2.76 18.65; H112 10.89 4.22 21.97; H113 12.08 5.39 21.38; H114 12.49 3.66 21.46; N116 8.99 5.96 18.77; N125 12.49 6.72 19.13", "the saddle": "O66 8.04 4.33 16.97; O69 10.48 6.66 16.99; Ga70 8.40 3.54 15.24; Ga81 8.44 6.16 16.61; O82 11.43 4.28 17.13; H101 8.54 3.99 18.05; Ti105 10.51 5.34 18.36; C106 9.75 2.33 18.76; N107 9.37 3.72 19.02; C108 8.98 3.84 20.43; H109 10.68 2.04 19.27; H110 8.96 1.65 19.11; H111 9.87 2.18 17.69; H112 8.01 3.35 20.62; H113 8.90 4.88 20.73; H114 9.73 3.36 21.07; N116 8.48 6.41 18.64; N125 11.72 5.86 19.69", "the path's end": "O66 8.05 4.37 16.93; O69 10.51 6.70 17.00; Ga70 8.39 3.57 15.26; Ga81 8.40 6.14 16.59; O82 11.39 4.28 17.12; H101 8.62 3.86 18.72; Ti105 10.52 5.39 18.30; C106 9.88 2.31 18.91; N107 9.48 3.68 19.26; C108 9.27 3.82 20.70; H109 10.90 2.11 19.24; H110 9.21 1.58 19.39; H111 9.82 2.20 17.83; H112 8.42 3.22 21.05; H113 9.11 4.87 20.96; H114 10.17 3.47 21.22; N116 8.53 6.37 18.67; N125 11.77 5.92 19.61"}, "notes_on_the_results": {"doubts": ["This path's product lies 0.7 eV above the lowest that was found in r²SCAN+rVV10, so the rise to it is this path's alone, and the step's may be far lower."]}, "run_times": ["search for the lowest product with the learned potential PET-MAD and D3(BJ), 2 runs (132 to 142 atoms): 772 to 1,067 s each on 16 vCPUs (AMD EPYC).", "first guesses at the step's saddles with the learned potential PET-MAD and D3(BJ), 2 runs (132 to 142 atoms): 1,030 to 1,038 s each on 16 vCPUs (AMD EPYC).", "relaxations with a learned potential, and not DFT, 2 runs (122 to 132 atoms): 25 to 58 s each on one shared H100.", "checks of the proposed structures with the learned potential PET-MAD and D3(BJ), 3 runs (132 to 142 atoms): 82 to 305 s each on 8 vCPUs (AMD EPYC).", "r²SCAN+rVV10 relaxation in VASP, with the learned potential PET-MAD choosing the steps, 11 runs (105 to 132 atoms): 792 to 4,511 s each on 32 vCPUs (AMD EPYC, Intel Xeon).", "r²SCAN+rVV10 single point in VASP, after a rough start in RPBE, 16 runs (105 to 132 atoms): 679 to 19,489 s each on 32 vCPUs (AMD EPYC, Intel Xeon).", "r²SCAN+rVV10 relaxation of a molecule in VASP, with the learned potential PET-MAD choosing the steps, 4 runs (10 to 37 atoms): 180 to 5,798 s each on 8 vCPUs (AMD EPYC).", "r²SCAN+rVV10 single point of a molecule in VASP, after a rough start in RPBE, 3 runs (10 to 37 atoms): 152 to 748 s each on 8 vCPUs (AMD EPYC).", "relaxations with the learned potential PET-MAD and D3(BJ), 2 runs (122 to 132 atoms): 208 to 209 s each on 16 vCPUs (AMD EPYC).", "search for the step's paths with the learned potential PET-MAD and D3(BJ) (132 atoms): 7,453 s on 16 vCPUs (AMD EPYC).", "searches for saddles and their ends with a learned potential, and not DFT, 3 runs (132 atoms): 14 to 511 s each on one shared H100.", "turning groups about their bonds, with no energies: 5 s on 4 vCPUs (AMD EPYC).", "r²SCAN+rVV10 search for saddles and their ends in VASP, with the learned potential PET-MAD choosing the steps (132 atoms): 86,754 s on 32 vCPUs (Intel Xeon).", "rev-vdW-DF2 single point in VASP, after a rough start in RPBE, 5 runs (122 to 132 atoms): 1,407 to 2,113 s each on 16 vCPUs (Intel Xeon).", "RPBE single point in VASP, after a rough start in RPBE, 5 runs (122 to 132 atoms): 885 to 1,132 s each on 16 vCPUs (Intel Xeon).", "HSE06-D3(BJ) single point in VASP, after a rough start in RPBE, 5 runs (122 to 132 atoms): 3,569 to 5,787 s each on 32 vCPUs (AMD EPYC, Intel Xeon).", "rev-vdW-DF2 single point of a molecule in VASP, after a rough start in RPBE (10 atoms): 47 s on 8 vCPUs (AMD EPYC).", "RPBE single point of a molecule in VASP, after a rough start in RPBE (10 atoms): 26 s on 8 vCPUs (AMD EPYC).", "HSE06-D3(BJ) single point of a molecule in VASP, after a rough start in RPBE (10 atoms): 59 s on 8 vCPUs (AMD EPYC).", "r²SCAN+rVV10 force constants by finite differences in VASP, 4 runs (122 to 132 atoms): 14,046 to 20,169 s each on 32 vCPUs (AMD EPYC, Intel Xeon).", "r²SCAN+rVV10 force constants by finite differences in VASP (10 atoms): 1,650 s on 8 vCPUs (AMD EPYC)."]}